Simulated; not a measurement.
{"formula": "La6CBi2", "space_group": "Fm-3m", "property": "orbital make-up of the electronic states", "method": {"name": "r²SCAN+rVV10, with Löwdin's projections of the states", "program": "our DFT code", "known_error": "In our tests on 61 crystals, our DFT code and VASP agreed within 0.05 eV on a centre and 1 point on a share nine times in ten, but another choice of orbitals often changes a share by 10 to 60% of itself, and typically moves a centre by 0.1 eV, or by 0.3 for an early metal's d and 0.7 for a metal's p."}, "notes": ["Our DFT code projects the states on free atoms' orbitals, made orthogonal by Löwdin's method, and our own script averages over energy, so counts and shares are approximate.", "The values leave out spin–orbit coupling."], "caution": "The crystal's structure or ground state is in some doubt; see the notes after the results.", "structure": {"cell": {"a": 10.227}, "sites": [["La", "24e", 0.247, 0, 0], ["C", "4a", 0, 0, 0], ["Bi", "8c", 0.25, 0.25, 0.25]], "relaxed_in": "r²SCAN+rVV10", "starting_structure": "a calculated one from the Alexandria database"}, "values": {"filled_shells": null, "shares_at_the_fermi_level_percent": null}, "ground_state": {"method": "r²SCAN+rVV10", "program": "our DFT code", "energy_above_hull_meV_per_atom": 74, "magnetic_order": "ferromagnetic", "kind_of_order_is_decided_in_this_method": false}, "notes_on_the_results": {"notes": ["A run for this analysis departs from the ground state's: a moment differs by 0.48 μB. So one of the two isn't converged, or they are in different states. For that reason its figures, which follow, don't count as the crystal's values. Filled states per atom, of the shells that this analysis covers, with their centre, and in brackets their mean energies around the 10% and the 90% mark: La 5d, 2.2 electrons at −1.73 eV (−5.44 to −0.17); La 4f, 0.2 electrons at −1.40 eV (−4.20 to −0.10); C 2p, 2.8 electrons at −2.64 eV (−3.24 to −2.33); Bi 6s, 1.6 electrons at −11.15 eV (−11.29 to −11.06); Bi 6p, 3.6 electrons at −2.83 eV (−3.58 to −2.11). Energies are from the Fermi level, and states are counted down to −12 eV, or −17 for La 5d, C 2p, Bi 6s and Bi 6p. A shell may have gaps between its marks, and a little weight in a distant band can pull either one far out. The d shell of La is wide enough to take in part of its neighbours' states, so its count can be too high. The f shell of La is empty in the free atom, so what is counted in it is mixed in from other states, and depends much on the projection.", "A run for this analysis departs from the ground state's: a moment differs by 0.48 μB. So one of the two isn't converged, or they are in different states. For that reason its figures, which follow, don't count as the crystal's values. States at the Fermi level, per eV and per atom of each element: La 5d 1.019, La 4f 0.136, C 2p 0.149, Bi 6s 0.014 and Bi 6p 0.156. So the states there are 75% La 5d, 10% La 4f, 2% C 2p, 4% Bi 6p and 9% in other orbitals. The d shell of La is wide enough to take in part of its neighbours' states, so its share can be too high. The f shell of La is empty in the free atom, so its share depends much on the projection. All the states, of both spins, per eV and atom: 0.911 at the Fermi level. Below it they average 1.191 over 0.3 eV and 0.593 over 1.5 eV, and above it 1.156 and 1.241. Within 1.5 eV of the Fermi level, and averaged over about 0.1 eV, that density is highest (1.69) at +0.90 eV. Unaveraged, it is under 0.002, as in a gap or a very light band, from about −1.62 to −1.42 eV.", "The remaining notes are on the crystal's structure and ground state.", "The magnetic order is undecided, since a rougher run with opposed spins, which are slight within the atomic spheres, ended near or below parallel spins and wasn't followed up. DFT often gives a metal weak moments that the real one lacks, so this one's may not be real."]}, "run_times": {"this_property": ["Our DFT code, r²SCAN+rVV10 single point with density of states, 4 runs (9 atoms, 11×11×11 k-mesh for the density of states, spin-polarised): from 39 s (6×6×6 k-mesh) to 67 s (9×9×9 k-mesh) on 16 vCPUs (AMD EPYC), summing to 3.3 min."]}}